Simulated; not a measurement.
{"film": "amorphous Ga–Zn oxide (Ga:Zn = 2:1)", "defect": "one H in an oxygen vacancy", "series": "Single H atoms in oxygen vacancies in amorphous Ga–Zn oxide (Ga:Zn = 2:1), from site to site", "method": "Plane-wave PAW DFT in our DFT code, at the one k-point (¼, ¼, ¼) and at the film's own fixed lattice. r²SCAN found the structures, with the middle of a smooth cutoff at 330 eV in the searches and then at 540 eV. HSE06, DD-PBE0 and HISS are single points at those structures, at 510 eV. DD-PBE0 has 1/ε∞ = 0.313 of exact exchange, by the film's calculated ε∞, and HISS is a double range-separated hybrid. An even number of electrons was relaxed without spin, and then tested for a lower magnetic state in r²SCAN, but in the hybrids only at saddles with a narrow gap. \"HSE06, relaxed\" is no single point, but has each structure converged again in HSE06. At each charge DFT relaxed starting structures about the site, and for a full shell that stayed there a learned potential proposed more. The lowest form at the site was taken, which needn't be the lowest in the cell. Where hops were searched, it then settled, step by step, into any lower minimum that it reaches with its electrons kept, either over less than 0.2 eV or, if that minimum is no hop away, by a way no higher than its lowest hop. Values are for the settled form unless they say otherwise. Only forms with the H on metal were searched, and a hydroxyl beside trapped electrons may lie lower. Further electrons count as the defect's if a metal within 4.2 Å of the H has a good share of them, so their trap may be a new bond beside it. Some starts at −1 moved metals or an O by 1 to 3 Å to make room for one, and how fast such a form arises is unknown. The learned potential followed up only the first round of those starts, and only where that gave a new or lower form. A formation energy has the Fermi level at the conduction edge, counts O from ½O₂ and H from ½H₂ at rest, and has Kumagai and Oba's correction for a charge's images. A level (q/q′) is the Fermi level at which those charges tie. Levels are counted from the same method's conduction edge in the perfect cell, with its atoms at rest, so a negative one is in the gap and a positive one in the band. That edge is at Γ, from a 2×2×2 mesh. Electrons that spread over more than a quarter of the atoms are the band's, and give no value. Atoms' shares and charges, lengths and harmonic wavenumbers are r²SCAN's. A free energy adds the ideal gas and three modes for each atom that comes or goes, and no other change in the film's vibrations or edges. To see whether the glass itself had relaxed, each full shell's form was undone, with any missing O put back in the best of up to 25 holes. A form one hop away wasn't, and may include such a gain. It's the end of one of the lowest few hops, and others may end lower. In, Ga and Zn count as bonded to O within 2.65, 2.35 and 2.5 Å, and to H within 2.45, 2.2 and 2.25. A bond to O is broken or made if it passes that by 0.15 Å on both sides. Coordinates are in Å from the O, the vacant site, the H or the middle of two H.", "film's_making": "The film is modelled by 8 cubic, periodic and stoichiometric cells of 168 atoms, with no surface and no hydrogen of their own. A learned potential cooled each from a melt, at 10 K/ps from 1,900 to 700 K, at no pressure. r²SCAN relaxed the cells to zero pressure, though a cube keeps a shear stress of about 1 GPa, and aged them: it put a vacancy (neutral, and +2) or a proton at each O, or a hydride beside each metal atom, relaxed, undid that and relaxed again, and kept any form that was over 0.04 eV lower with no O–O or metal–metal bond. A wider search can still find lower ones. A sputtered or ALD film isn't made so, and its structure may differ.", "known_errors": "At 34 sites r²SCAN's search was repeated with twice the effort and another seed. Of their 60 forms, 49 kept their energy within 0.05 eV. Seven came out lower, by up to 0.4 eV (about 30% of r²SCAN's gap), and four higher, by up to 0.75. Forms in five compositions were relaxed again in cells eight times as large, in r²SCAN at the lower cutoff and with no new search. Some bare vacancies then gave their electrons to the band, and fell by 0.4 to 1.5 eV (30% of r²SCAN's gap or more), so the small cell can hold forms that a film wouldn't. They were all three neutral ones whose filled level lay within 0.3 eV of the conduction edge, three of 13 from there to 0.7, and seven of nine at +1 within 0.6, but none of 13 deeper forms. With electrons kept at the defect, 39 levels moved by 0.05 eV (root mean square; 4% of that gap), and 81 formation energies by 0.06, but 20 others, in which more than five atoms move over 0.5 Å, by 0.18 (15%). At the same structures, 16 r²SCAN levels differed in VASP by 0.04 eV, and 40 formation energies by 0.07 (root mean squares; 3 and 5% of the gap). From each method's conduction edge, 29 levels lay on average 0.57 eV higher in r²SCAN than in the RPA with G₀W₀'s edge, and 0.40 higher in HSE06 (19 and 14% of G₀W₀'s gap). DD-PBE0's and HISS's differed from the RPA's by 2 and 5% of it (root mean squares), though their gaps are 17% wider. Those tests were made before starts that rearrange the film were added at −1. With about twice the starts, that form's energy then stayed within 0.05 eV at 11 of 16 sites, fell at two, by up to 0.7 eV (about half of r²SCAN's gap), and rose at three, by up to 0.5. In cells eight times as large, 20 forms with two electrons trapped beside one H were relaxed again too. Five of the nine whose filled level lay over r²SCAN's conduction edge or within 0.3 eV of it gave them to the band, but none of 11 deeper ones. With their electrons kept, their levels moved by 0.05 eV (root mean square; 3% of r²SCAN's gap). ", "lab_check": "We found no measured thermodynamic level or formation energy of this defect in an amorphous film, so those and their trends with composition are unchecked. In crystalline ZnO, r²SCAN makes H on an O site a shallow donor, as is observed. Five of hydrogen's harmonic wavenumbers in crystalline ZnO and In₂O₃ were 5.3% from measured ones in r²SCAN (root mean square, with the stretches' anharmonicity taken out), which just misses our bar of 5%. This defect's two were 8% low and 5% high. HSE06's gap of amorphous InGaZnO₄ is 21% under measured ones, and DD-PBE0's and HISS's are 8 to 9% over.", "cell": {"atoms": "Ga48 Zn24 O96", "side_Å": 12.77, "film's_density_g/cm³": 5.08}, "site": "cell 2, site 156 (Ga3), an O that was chosen at random, apart from its cell's others", "that_O_in_the_perfect_film": {"its_metals_(and_how_many_O_each_has)": "Ga at 1.86 Å (4 O), Ga at 1.92 Å (5 O), Ga at 2.02 Å (5 O)", "Bader_charge_e": -1.31, "electron's_potential_energy_over_the_mean_at_O_eV": 0.11, "atoms_within_3.5_Å_xyz": "O 0.00 0.00 0.00; Ga 0.93 -0.51 1.54; Ga -1.83 -0.54 -0.23; Ga 0.78 -1.26 -1.38; O -0.92 -2.11 -0.99; O 2.51 -0.49 -0.91; O -0.48 -1.04 2.60; Zn 0.17 2.98 0.00; O -2.48 0.32 -1.75; O -2.82 0.52 1.06; O 1.37 2.34 -1.53; O 2.10 -1.88 1.39; O 1.91 0.86 2.37; O -0.60 2.45 1.96; O 0.82 -0.47 -3.07; Ga 2.82 1.17 -1.53; O -1.74 2.97 -0.54"}, "cell's_gap_eV": {"r²SCAN": 1.55, "HSE06": 2.74, "DD-PBE0": 4.08, "HISS": 3.7, "HSE06, relaxed": 2.79}, "calculated_static_permittivity_in_the_correction": 10.4, "charges": [{"charge": "+1", "starting_structures": "28", "hydrogen_is": "H on metal", "hydrogen": [{"nearest_O_Å": 2.491, "its_metals": "Ga at 1.79 Å (4 O), Ga at 1.79 Å (4 O)", "Bader_charge_e": -0.48}], "from_the_chosen_site_Å": 0.53, "film's_change": {"furthest_move": "O by 0.62 Å", "move_over_0.5_Å": "1 O"}, "atoms_within_3.5_Å_xyz": "H 0.00 0.00 0.00; Ga 1.28 -0.71 1.03; Ga -1.57 -0.70 -0.50; O -0.41 -2.18 -1.14; O -0.11 -1.25 2.16; O 2.34 -0.54 -0.96; O -2.55 0.35 0.75; Ga 1.19 -1.67 -1.95; O -0.32 2.31 1.62; O -2.12 0.10 -2.08; Zn 0.44 2.93 -0.33; O 2.21 0.65 1.95; Ga -1.92 1.58 2.01; O 1.57 2.16 -1.87; O -1.45 2.78 -0.90; O 2.39 -2.15 1.04; O -2.45 -2.36 0.42", "H's_wavenumbers_cm⁻¹": [1237, 1009, 890], "formation_energy_eV": {"r²SCAN": 3.8, "HSE06": 3.95, "DD-PBE0": 4.57, "HISS": 4.6, "HSE06, relaxed": 3.97}, "of_which_the_images'_correction_in_r²SCAN_eV": 0.14, "to_add_for_a_free_energy_eV": {"for its O, against 0.2 bar of O₂": {"100 °C": -0.4}, "for its H, against 0.05 bar of H₂": {"100 °C": 0.31}, "note": "Those two gases can't be in equilibrium together. In H₂, water sets a far lower potential for O, which wasn't calculated."}}, {"charge": "0", "starting_structures": "10, of which 10 gave electrons to the conduction band", "no_form": "r²SCAN found none here, and the hybrids weren't tried."}, {"charge": "−1", "starting_structures": "60, of which 28 gave electrons to the conduction band, 3 trapped their charge elsewhere in the film and 2 went to another place or bonding", "hydrogen_is": "H on metal", "hydrogen": [{"nearest_O_Å": 2.455, "its_metals": "Ga at 1.68 Å (3 O), Ga at 1.94 Å (4 O)", "Bader_charge_e": -0.49}], "trapped_electrons": {"of_the_highest_filled_level": "Ga with 3 O has 21% (and gains 0.65 e), Ga with 3 O has 18% (and gains 0.55 e)", "closest_of_those_metals": "Ga–Ga at 2.40 Å, against 3.33 in the perfect film"}, "from_the_chosen_site_Å": 0.47, "film's_change": {"furthest_move": "O by 1.63 Å", "move_over_0.5_Å": "2 O and 1 Ga", "bonds_broken": "2 Ga–O and 1 Zn–O", "bonds_made": "2 Ga–O and 1 Zn–O"}, "atoms_within_3.5_Å_xyz": "H 0.00 0.00 0.00; Ga 1.09 -0.67 1.09; Ga -1.77 -0.62 -0.50; O -0.60 -2.07 -1.18; O -0.23 -1.29 2.24; O 2.31 -0.51 -1.15; O -2.46 0.51 0.85; Ga 1.02 -1.59 -1.98; O 2.10 0.68 1.88; Ga -1.41 1.59 2.09; O -2.32 0.22 -2.07; Zn 0.21 3.09 -0.59; O 2.24 -2.07 0.93; Ga 0.92 2.10 2.33; O 1.36 2.21 -2.03; O -1.66 2.86 -0.92; O -2.59 -2.26 0.40", "H's_wavenumbers_cm⁻¹": [1378, 899, 873], "trapped_electrons'_Kohn–Sham_level_eV": {"r²SCAN": -1.01, "HSE06": -1.8, "DD-PBE0": -2.99, "HISS": -2.45, "HSE06, relaxed": -1.81}, "formation_energy_eV": {"r²SCAN": 4.35, "HSE06": 3.96, "DD-PBE0": 3.51, "HISS": 3.94, "HSE06, relaxed": 3.93}, "of_which_the_images'_correction_in_r²SCAN_eV": 0.09, "to_add_for_a_free_energy_eV": {"for its O, against 0.2 bar of O₂": {"100 °C": -0.4}, "for its H, against 0.05 bar of H₂": {"100 °C": 0.31}, "note": "Those two gases can't be in equilibrium together. In H₂, water sets a far lower potential for O, which wasn't calculated."}}], "level_(+1/−1)_from_the_conduction_edge_eV": {"r²SCAN": 0.27, "HSE06": 0.01, "DD-PBE0": -0.53, "HISS": -0.33, "HSE06, relaxed": -0.02}, "stable_charge_at_the_conduction_edge,_before_any_hop": {"r²SCAN": "+1", "HSE06": "+1", "DD-PBE0": "−1", "HISS": "−1", "HSE06, relaxed": "−1"}, "those_methods_agree_on_it": false, "formation_energy_of_this_site's_vacancy_with_no_H,_before_any_settling_elsewhere,_by_charge_eV": {"+2": {"r²SCAN": 4.09, "HSE06": 4.48, "DD-PBE0": 5.68, "HISS": 5.55, "HSE06, relaxed": 4.53}, "0": {"r²SCAN": 4.27, "HSE06": 4.09, "DD-PBE0": 4.22, "HISS": 4.5, "HSE06, relaxed": 4.08}}, "energy_of_filling_it_from_H₂,_for_each_H,_with_electrons_at_the_conduction_edge_eV": {"from charge 0 to +1": {"r²SCAN": -0.47, "HSE06": -0.14, "DD-PBE0": 0.35, "HISS": 0.09, "HSE06, relaxed": -0.11}, "from charge +2 to +1": {"r²SCAN": -0.29, "HSE06": -0.53, "DD-PBE0": -1.11, "HISS": -0.95, "HSE06, relaxed": -0.55}}, "note_on_the_runs": "A run of rough relaxations has up to four, with the time of all and the steps of the longest.", "run_times": ["rough r²SCAN relaxations of a search, in our DFT code, 38 runs (168 atoms): 57 to 1,057 s each on 4 vCPUs (AMD EPYC, AMD EPYC 9755, Intel Xeon).", "relaxations with a learned potential, and not DFT, 2 runs (168 atoms): 7 to 8 s each on one shared H100.", "r²SCAN relaxation and single point, in our DFT code, 3 runs (168 atoms): 152 to 336 s each on 8 vCPUs (AMD EPYC, AMD EPYC 9755).", "single points in HSE06, DD-PBE0, HISS, with the search for lower states, in our DFT code, 2 runs (168 atoms): 37 s each on one H100.", "HSE06 relaxation and single point, in our DFT code, 2 runs (168 atoms): 20 to 22 s each on one H100.", "r²SCAN force constants by finite differences, in our DFT code, 3 runs (168 atoms): 302 to 546 s each on 8 vCPUs (AMD EPYC 9755, Intel Xeon).", "the molecule O₂ in each method, in our DFT code (2 atoms): 43 s on one H200.", "the molecule H₂ in each method, in our DFT code (2 atoms): 56 s on one H200.", "single points in HSE06, DD-PBE0, HISS, with the search for lower states, in our DFT code (168 atoms): 1,977 s on 16 vCPUs (Intel Xeon).", "HSE06 relaxation and single point, in our DFT code (168 atoms): 327 s on 16 vCPUs (AMD EPYC).", "single points in r²SCAN, HSE06, DD-PBE0, HISS, with the search for lower states, in our DFT code (168 atoms): 2,506 s on 32 vCPUs (AMD EPYC).", "single points in HSE06, with the search for lower states, in our DFT code (168 atoms): 42 s on one H100."]}